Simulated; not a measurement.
{"formula": "Ge3N4", "space_group": "P31c", "property": "point defect", "of": {"defect": "Ge vacancy", "site": ["Ge", "6c", 0.0859, 0.8326, 0.2963]}, "method": {"name": "r²SCAN supercell at one k-point, searched from several starting structures in PBEsol, corrected for its size, and set against HSE06's band edges", "program": "VASP 6.6.1, with our DFT code for the band edges and the permittivity, and pydefect 0.10.1 for the correction", "known_error": "This sort of defect wasn't checked systematically, but donors' levels deeper than 0.1 eV were 0.4 eV from measured ones on average, and anion vacancies' 0.6 eV, and localised holes were up to 0.8 eV too deep; formation energies were 0.5 eV off for Schottky and Frenkel pairs, nearly all in halides, and a like calculation of neutral oxygen vacancies was 0.8 eV off."}, "notes": ["At a charge of −2 or above, the vacancy's holes can bond the anions around it in many ways. So further starting structures brought those anions together, or moved one towards the empty site. The most promising new structures, if any, were also relaxed in r²SCAN, and count where it finds them clearly lower. A still lower one isn't ruled out.", "The remaining notes are on the crystal's structure and ground state.", "The gap in r²SCAN is typically 20 to 30% too narrow, by our tests."], "caution": "Some of these results are doubtful; see the notes after them.", "structure": {"cell": {"a": 8.215, "c": 5.94}, "sites": [["Ge", "6c", 0.0823, 0.5115, 0], ["Ge", "6c", 0.0859, 0.8326, 0.2963], ["N", "2a", 0, 0, 0.2972], ["N", "2b", "1/3", "2/3", 0.9391], ["N", "6c", 0.0032, 0.6835, 0.0428], ["N", "6c", 0.0447, 0.3884, 0.2722]], "relaxed_in": "r²SCAN", "starting_structure": "a calculated one from the Materials Project"}, "values": {"host_band_gap_eV": 3.8, "stable_charges": [2, 0, -1, -2, -3, -4], "further_charges_may_be_stable": true, "transition_levels": [{"charges": "+2/0", "above_valence_band_eV": 0.95, "below_conduction_band_eV": 2.84}, {"charges": "0/-1", "above_valence_band_eV": 2.65, "below_conduction_band_eV": 1.15}, {"charges": "-1/-2", "above_valence_band_eV": 2.8, "below_conduction_band_eV": 1.0}, {"charges": "-2/-3", "above_valence_band_eV": 2.9, "below_conduction_band_eV": 0.89}, {"charges": "-3/-4", "above_valence_band_eV": 3.03, "below_conduction_band_eV": 0.77, "kind": "hole localised at the defect"}], "formation_energy_with_fermi_level_at_valence_band_top_eV": {"+2": 4.65, "+1": 5.68, "0": 6.55, "-1": 9.2, "-2": 12.0, "-3": 14.9, "-4": 17.93}, "formation_energy_with_fermi_level_in_mid_gap_eV": 6.55, "growth_for_these_energies": {"chemical_potentials_from_elements_at_0_K_eV": {"Ge": 0.0}, "in_equilibrium_with": ["elemental Ge"]}, "unpaired_electrons": {"+2": 0, "0": 0, "-1": 1, "-2": 0, "-3": 1, "-4": 0}, "capture_of_a_carrier": {"charge_before": -1, "captures": "hole", "zero_phonon_line_eV": 2.65, "relaxation_energy_eV": 1.01, "mean_phonon_energy_meV": null, "huang_rhys_factor": null, "classical_barrier_to_nonradiative_capture_eV": null, "emission_peak_if_radiative_eV": 1.63, "emission_width_at_300_K_eV": 0.67}}, "ground_state": {"method": "r²SCAN", "program": "our DFT code", "energy_above_hull_meV_per_atom": 0, "magnetic_order": "none"}, "notes_on_the_results": {"notes": ["Charges from +4 to −4 were calculated, in a supercell of 84 atoms whose images lie 10.1 Å apart. There, at one mean-value k-point, away from Γ, VASP relaxed 75 defect structures with PBEsol, and then, with r²SCAN, the best at each charge that the defect held. A relaxation stops, often at its first step in the second functional, once it is predicted to gain under 4 meV more in the first or 8 meV in the second, and that gain is counted. One that runs out of steps may have up to 50 meV left. The size correction (after Kumagai and Oba) uses a static permittivity of 9.1 to 9.2 by axis. Of two sites it is on the one that is lowest at a charge of −4, by 0.23 eV in PBEsol. Its other charges were started only there, and on another site its levels may differ.", "Aligned by the mean electrostatic potential, HSE06's valence-band top lies 0.63 eV below r²SCAN's, and its conduction-band bottom 0.32 eV above r²SCAN's, whose gap is 2.84 eV with the supercell's settings. Unless it is said below, a deep level stays put while those edges move, so its depth changes by that edge's shift.", "The level (+2/0) takes more than one electron at once, but there the charge +1 lies 0.08 eV higher, so near that a negative U isn't shown. At the level (−3/−4) the hole is localised on a single N (one with 2 Ge neighbours). Its energy is taken from the orbital that it empties, in the distorted cell with that orbital filled, since r²SCAN would spread it out, and moves with the valence-band top from r²SCAN to HSE06.", "At a charge of −4, its 4 nearest N (at first 1.84 Å away) move about 0.05 Å outwards. At a charge of −2, one N atom nearby moves 2.1 Å, into the empty site, and then has 2 N at 1.25 to 1.38 Å, while one other N atom moves 1.2 Å. At a charge of −1, with one unpaired electron and 59% of the atoms' spin on one N, one N atom nearby moves 2.0 Å, into the empty site, and then has 2 N at 1.37 Å. At a charge of 0, one N atom nearby moves 2.0 Å, into the empty site, and then has 2 N at 1.34 Å. At a charge of +2, one N atom nearby moves 2.5 Å, into the empty site, and then has 3 N at 1.34 to 1.39 Å. At a charge of −3 the defect has the localised hole. 63% of its orbital is on one N. The N's 2 bonds to Ge, of 1.77 Å, lengthen by 0.07 Å.", "By these energies the crystal can't form from N₂ at 1000 K and 1 bar (−1.03 eV for N), so the growth that needs the least of that gas is taken, whether or not it is the best.", "At a charge of −1 the defect can capture a hole from the valence-band top, which frees 2.65 eV. The atoms then rearrange, by 12.0 amu^½ Å in mass-weighted distance, and give 1.01 eV to phonons, so the emission peaks at 1.63 eV. Of that relaxation, 0.18 eV is the correction for the cell's size, mostly for the ions' polarisation beyond it. The motion and its forces are only those within the cell. An atom moves by 1.5 Å or more, so that distance is too long if a like site lies nearer. By the forces that set off that motion, the phonons' mean energy is 69 meV, and so the Huang–Rhys factor is 15. That makes the band 0.62 eV wide at half its height in the cold, and 0.67 eV at 300 K. The two states' parabolas cross 0.66 eV up, which is the classical barrier to capture without light. Any error in HSE06's gap passes into these energies. One pair of parabolas doesn't describe so long a move, so the phonons' energy, the Huang–Rhys factor and the barrier can't be trusted. The hole is taken from its band's edge, though by this method it first traps itself in this crystal, by perhaps 0.27 eV, which would lower the zero-phonon line by as much. In our tests in GaN, this method's emission peaks were 0.15 to 0.9 eV too low.", "At a charge of +4, but for the move of the valence-band top to HSE06's, holes are bound hardly more deeply than in the perfect crystal, if at all, and may lie on the host. So that charge isn't counted. By this method a hole also traps itself in the perfect crystal, by perhaps 0.27 eV, so no more than the rest of its depth binds it to the defect. Whether a charge more positive than +2 is stable isn't known, since that turns on an energy that this method can't give.", "These numbers aren't settled, and are only for information. With the Fermi level at the valence-band top, the formation energy came out at 4.21 eV at a charge of +4 and 4.73 eV at +3. Counted from the valence-band top, the runs put the level (+4/+2) at 0.22 eV.", "The size correction reaches 4.0 eV, so the energy at a charge of −4 is less sure. The charges −1, −2 and −3 are stable by 0.08 eV at most, which is within this method's error, so they may not all be stable. At a charge of +2 it has in effect become N on Ge's site beside a vacancy of N. No barrier to that change was calculated, so a plain vacancy may persist, with other levels. Only the nearest neighbours are listed, so longer bonds may be left out. HSE06 often makes so wide a gap too narrow, by a few tenths of an eV or, in the widest, by over 2 eV, so levels may lie further from one edge or both than is given, and one just inside the true gap may be missed. The edges' error also passes into the formation energies of charged states, and of those with a shallow or localised carrier."]}, "run_times": {"this_property": ["Our DFT code, r²SCAN single point (28 atoms, 36 k-points): 20 s on 4 vCPUs (AMD EPYC).", "Our DFT code, HSE06 single point with band energies (28 atoms, 36 k-points, bands at 1 k-point): 1.8 min on 16 vCPUs (AMD EPYC).", "Our DFT code, r²SCAN single point with band energies (28 atoms, 80 k-points, bands at 4 k-points): 23 s on 4 vCPUs (AMD EPYC).", "Our DFT code, r²SCAN DFPT Γ-point phonons, permittivity and Born charges with their ground state (28 atoms, 80 k-points, further k-points of its own for the field's response): 2.8 min on 16 vCPUs (AMD EPYC).", "pydefect, finite-size charge corrections, 83 runs: 2 to 7 s each on 4 vCPUs, summing to 3.3 min.", "Its runs, timed or not, include those on the perfect crystal, and any on an element, but not those behind its hull of competing phases."]}}